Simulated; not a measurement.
{"formula": "VSe2", "space_group": "P-3m1", "property": "relaxed structure and ground state", "method": {"name": "PBE0", "program": "dft", "in_general": "The crystal is relaxed with density functional theory in a plane-wave PAW code, using PBE0, a hybrid functional with a quarter of exact exchange, with spin. DFT starts from a learned potential's guess (PET-MAD or PET-OMat) where that lies near the starting structure, and from the starting structure too where the guess goes far. A few collinear magnetic orders are tried wherever a moment survives, and the relaxation keeps the starting symmetry unless such an order lowers it. All this is at 0 K, for perfectly ordered crystals, without zero-point energy, spin–orbit coupling, a Hubbard U or long-range dispersion forces. Here r²SCAN relaxes each crystal first and searches its magnetic orders. PBE0 then relaxes it again on a coarser k-mesh, and its energy is corrected to the usual mesh by the change that r²SCAN shows between the two. In HSE06, where we tested it, that leaves an error of about 2 meV per atom in an insulator, and up to 20 in a metal. Where both functionals give a crystal no moments and a gap of over 0.15 eV, and r²SCAN shows that the coarser mesh displaces its structure, that is corrected in the same way."}, "caution": "Some of these results are doubtful; see the notes after them.", "values": {"volume_Å3_per_atom": 23.81, "density_g_per_cm3": 4.86, "band_gap_eV": 0.7, "least_direct_gap_eV": 1.52, "magnetic_order": "ferromagnetic", "net_spin_moment_μB_per_formula_unit": 1.0, "largest_atomic_spin_moment_μB": 1.23}, "structure": {"cell": {"a": 3.433, "c": 6.998}, "sites": [["V", "1a", 0, 0, 0], ["Se", "2d", "1/3", "2/3", 0.2153]], "relaxed_in": "PBE0", "starting_structure": "a calculated one from the Materials Project", "before_relaxation": {"space_group": "P-3m1", "cell": {"a": 3.426, "c": 6.35}, "sites": [["V", "1a", 0, 0, 0], ["Se", "2d", "1/3", "2/3", 0.2413]]}}, "notes_on_the_results": {"notes": ["Relaxed VSe₂: space group P-3m1, 3 atoms in the primitive cell, 23.81 Å³ per atom, 4.86 g/cm³", "Neighbours: V has 6 Se at 2.49 Å [VSe₆ octahedron]. Se has 3 V at 2.49 Å. The shortest V–V distance is 3.43 Å.", "The strongest bonds, judged by their lengths, form layers, and the shortest contact between those is Se–Se at 4.45 Å.", "DFT ends in this structure both from the starting structure and from a learned potential's guess.", "Formation energy: −0.891 eV per atom, from bcc V (space group Im-3m) and trigonal Se (space group P3_121).", "Magnetism: ferromagnetic, with a net moment of 1.00 μB per formula unit (μ₀M = 0.163 T). The moments within atomic spheres, whose radii are about 0.4 of each atom's shortest bond and so grow with it, are V 1.23, Se −0.15 μB. r²SCAN searched the magnetic orders from nine collinear starts, and its best with opposed spins was then relaxed in PBE0 too. In PBE0 that lies 4.6 meV per V above parallel spins, give or take 12 on these k-meshes, which is too little to rank them. r²SCAN ranked the orders without a gap, which changes the couplings, so an order that wasn't tried in PBE0 may lie lower. So that difference isn't given as the energy between orders. In r²SCAN itself, the best order with opposed spins lies 2.0 meV per V above parallel spins.", "PBE0 began from r²SCAN's result, and ran on a coarser k-mesh. r²SCAN makes this crystal a metal, unlike PBE0, so it can't correct the energy for that mesh, which may leave it off by a few meV per atom.", "r²SCAN had relaxed the crystal to 21.59 Å³ per atom.", "In our tests HSE06 gave gaps of over 1 eV to several magnetic chalcogenides of V to Ni that may really be metals. So this one's gap may be false too, and its energy and structure are less sure than usual.", "Band gap (PBE0): 0.70 eV, from the top of the valence bands at Γ in the minority spin to the bottom of the conduction bands at a point near k = (0.33, 0, 0.33) in the other. The least direct gap within one spin is 1.52 eV, at Γ. Here k is in the reciprocal axes of the conventional cell. On this structure r²SCAN has no gap."], "on_the_method": {"caveats": ["In our tests HSE06 gave gaps of over 1 eV to several magnetic chalcogenides of V to Ni that may really be metals. So this one's gap may be false too, and its energy and structure are less sure than usual."]}}, "run_times": {"this_calculation": ["r²SCAN single point, 11 runs: from 3 s (3 atoms, 196 k-points, spin-polarised) to 48 s (3 atoms, 3,610 k-points, spin-polarised) on 4 vCPUs, summing to 2.1 min.", "r²SCAN single point, 4 runs (12 atoms, 144 k-points, spin-polarised, light settings): 5 to 7 s each on 16 vCPUs (AMD EPYC), summing to 25 s.", "r²SCAN relaxation, 3 runs (3 atoms, spin-polarised): from 5 s (243 k-points, 3 steps) to 14 s (576 k-points, 9 steps) on 4 vCPUs (AMD EPYC), summing to 29 s.", "r²SCAN relaxation, 7 runs (spin-polarised): from 15 s (3 atoms, 3,993 k-points, 6 steps) to 1.7 min (12 atoms, 192 k-points, 7 steps) on 16 vCPUs, summing to 5.3 min.", "r²SCAN+U single point, 18 runs (spin-polarised): from 4 s (3 atoms, 196 k-points) to 18 s (3 atoms, 4,400 k-points) on 4 vCPUs (AMD EPYC), summing to 2.2 min.", "r²SCAN+U single point, 4 runs (spin-polarised): from 13 s (12 atoms, 144 k-points, light settings) to 96 s (6 atoms, 2,200 k-points) on 16 vCPUs, summing to 2.6 min.", "r²SCAN+U search for the lowest filling of the orbitals, 2 runs (spin-polarised, light settings): 5 s (6 atoms, 30 k-points) and 8 s (3 atoms, 75 k-points) on 4 vCPUs (AMD EPYC).", "r²SCAN+U single point (3 atoms, 576 k-points, light settings): 3 s on 4 vCPUs (AMD EPYC).", "PBE0 single point, 3 runs (spin-polarised): from 13 s (3 atoms, 243 k-points) to 73 s (6 atoms, 225 k-points) on 16 vCPUs, summing to 1.8 min.", "PBEsol+U single point, 8 runs (spin-polarised): from 2 s to 18 s (both of those: 3 atoms, 75 k-points) on 4 vCPUs (AMD EPYC), summing to 50 s.", "PBEsol+U search for the lowest filling of the orbitals, 3 runs (spin-polarised, light settings): from 9 s (3 atoms, 75 k-points) to 43 s (6 atoms, 36 k-points) on 4 vCPUs (AMD EPYC), summing to 69 s.", "PBEsol+U single point, 9 runs (spin-polarised): from 3 s to 9 s (both of those: 3 atoms, 75 k-points) on 4 vCPUs (AMD EPYC), summing to 57 s.", "PBE0 single point, 3 runs (spin-polarised): from 56 s (3 atoms, 243 k-points) to 45 min (6 atoms, 225 k-points) on 16 vCPUs, summing to 48 min.", "PBE0 relaxation, 4 runs (spin-polarised): from 60 s (3 atoms, 405 k-points, 3 steps) to 4.9 min (6 atoms, 225 k-points, 9 steps) on 16 vCPUs, summing to 9.0 min.", "r²SCAN single point with band energies (3 atoms, 3,610 k-points, bands at 323 k-points, spin-polarised): 15 s on 16 vCPUs (Intel Xeon).", "PBE0 single point with band energies (3 atoms, 243 k-points, bands at 5 k-points, spin-polarised): 39 s on 16 vCPUs (Intel Xeon).", "Together these used 19 vCPU-hours."]}}